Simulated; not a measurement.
{"formula": "Cs2Zn2S3", "space_group": "C2/m", "property": "effective masses", "method": {"name": "r²SCAN+rVV10 without spin–orbit coupling or phonons, as the bare bands' conductivity masses, averaged over each edge's carriers at 300 K", "program": "The DFT code and BoltzTraP2 26.3.1", "known_error": "In our tests against HSE06 with spin–orbit coupling, r²SCAN's mean masses were 8% off for the electrons of 12 semiconductors and 13% off for the holes of nine, which were mostly too light."}, "notes": ["A carrier's mass is the harmonic mean over directions.", "The distance to the next band is the least at one k-point, among the states within 0.1 eV of the edge.", "Values are capped at 50 mₑ. A heavier mass is only rough, and the interpolation's noise can make it far too light.", "Coordinates of k are in the reciprocal axes of the conventional cell.", "The remaining notes are on the crystal's structure and ground state.", "The gap in r²SCAN+rVV10 is typically 20 to 30% too narrow, by our tests."], "structure": {"cell": {"a": 13.152, "b": 4, "c": 8.559, "beta": 123.6}, "sites": [["Cs", "4i", 0.4259, 0, 0.644], ["Zn", "4i", 0.1919, 0, 0.064], ["S", "2a", 0, 0, 0], ["S", "4i", 0.1951, 0, 0.7826]], "relaxed_in": "r²SCAN+rVV10", "starting_structure": "a calculated one from the Alexandria database"}, "values": {"electron_mass_mₑ": 0.31, "electron_masses_by_direction_mₑ": {"at 10° from a": 0.25, "along b": 0.27, "at 10° from the normal to the ab plane": 0.5}, "electron_density_of_states_mass_mₑ": 0.31, "effective_density_of_conduction_states_at_300_K_per_cm3": 4.4e+18, "conduction_bottom_at": "Γ", "distance_to_the_next_conduction_band_eV": 0.73, "hole_mass_mₑ": 1.6, "hole_masses_by_direction_mₑ": {"along b": 0.58, "at 15° from the normal to the ab plane": 5.2, "at 15° from a": "over 50"}, "hole_density_of_states_mass_mₑ": 3.6, "effective_density_of_valence_states_at_300_K_per_cm3": 1.7e+20, "valence_top_at": "zone-boundary point k = (1, 0, −0.5)", "distance_to_the_next_valence_band_eV": 0.47}, "ground_state": {"method": "r²SCAN+rVV10", "program": "dft", "energy_above_hull_meV_per_atom": 53, "magnetic_order": "none"}, "notes_on_the_results": {"notes": ["Holes, whose edge lies at the zone-boundary point k = (1, 0, −0.5): 0.58 mₑ along b, 5.18 at 15° from the normal to the ab plane and 63 at 15° from a, with a harmonic mean of 1.56. Their density-of-states mass, with all bands and valleys, is 3.59 mₑ. At the edge's own wavevector, the next band lies 0.64 eV lower. Among the states within 0.1 eV of the edge, that vertical distance falls to about 0.47 eV."]}, "run_times": {"this_property": ["r²SCAN+rVV10 single point with band energies (7 atoms, 48 k-points, bands at 85 k-points): 14 s on 4 vCPUs (Intel Xeon).", "r²SCAN+rVV10 single point with band energies, 4 runs (7 atoms, 48 k-points): from 5 s (bands at 320 k-points) to 13 s (bands at 258 k-points) on 16 vCPUs (Intel Xeon), summing to 36 s.", "BoltzTraP2, band interpolation and Boltzmann transport (7 atoms, 2 bands, 569 irreducible k-points): 4 s on 4 vCPUs (AMD EPYC).", "Together these used 11 vCPU-minutes."]}}